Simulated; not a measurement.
{"formula": "Pd3PtSb2", "space_group": "Cmc2_1", "property": "plasma frequency and Fermi velocity", "method": {"name": "r²SCAN", "program": "The DFT code and BoltzTraP2 26.3.1", "known_error": "In our tests on 28 metals, its plasma frequencies missed the measured ones by 13% in the median and were mostly too high, most of all in the magnets Fe and FeSn, at 1.7 and 2.6 times the measured."}, "notes": ["BoltzTraP2 interpolated the bands from 186 irreducible k-points. The sums over the Fermi surface are at 300 K, without spin–orbit coupling. The plasma frequency is Drude's, unscreened. All electrons are taken to have one mean free path λ, which isn't calculated. Correlations that make electrons heavier are left out."], "values": {"plasma_frequency_eV": 3.0, "rms_fermi_velocity_1e5_m_per_s": 5.22, "resistivity_times_mean_free_path_1e-16_ohm_m2": 29.9, "lowest_plasma_frequency_eV": 2.87, "highest_plasma_frequency_eV": 3.17, "resistivity_times_mean_free_path_along_best_axis_1e-16_ohm_m2": 27.9, "resistivity_times_mean_free_path_along_worst_axis_1e-16_ohm_m2": 32.5}, "structure": {"cell": {"a": 3.56, "b": 17.495, "c": 6.852}, "sites": [["Pd", "4a", 0, 0.0383, 0], ["Pd", "4a", 0, 0.1712, 0.4006], ["Pd", "4a", 0, 0.413, 0.1808], ["Pt", "4a", 0, 0.3279, 0.5547], ["Sb", "4a", 0, 0.2039, 0.7843], ["Sb", "4a", 0, 0.4433, 0.8072]], "relaxed_in": "r²SCAN", "starting_structure": "a calculated one, made by putting other elements into a structure from the Materials Project or the Crystallography Open Database and relaxing it with the learned potential PET-OMat"}, "ground_state": {"method": "r²SCAN", "program": "dft", "energy_above_hull_meV_per_atom": 15, "magnetic_order": "none"}, "notes_on_the_results": {"notes": ["The plasma frequency is 3.17 eV along a, 2.94 along b and 2.87 along c, with a root mean square of 3.00. On their own k-mesh, these sums have 0.22 states per eV and atom at the Fermi level.", "The resistivity times λ is 27.9 × 10⁻¹⁶ Ω m² along a, 29.6 along b and 32.5 along c, with a harmonic mean of 29.9."]}, "run_times": {"this_property": ["r²SCAN single point with band energies, 3 runs (12 atoms, 240 k-points): from 19 s (bands at 80 k-points) to 42 s (bands at 320 k-points) on 16 vCPUs (AMD EPYC), summing to 84 s.", "BoltzTraP2, band interpolation and Boltzmann transport, 2 runs (12 atoms, 6 bands): 4 s (80 irreducible k-points) and 5 s (186 irreducible k-points) on 4 vCPUs (AMD EPYC).", "Together these used 23 vCPU-minutes."]}}